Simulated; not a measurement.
{"formula": "C8H4ClN2OTl", "space_group": "P2_1/c", "property": "orbital make-up of the electronic states", "method": {"name": "r²SCAN+rVV10, with Löwdin's projections of the states", "program": "our DFT code", "known_error": "In our tests on 61 crystals, our DFT code and VASP agreed within 0.05 eV on a centre and 1 point on a share nine times in ten, but another choice of orbitals often changes a share by 10 to 60% of itself, and typically moves a centre by 0.1 eV, or by 0.3 for an early metal's d and 0.7 for a metal's p."}, "notes": ["Our DFT code projects the states on free atoms' orbitals, made orthogonal by Löwdin's method, and our own script averages over energy, so counts and shares are approximate.", "A shell's centre is the mean energy of the middle 80% of its filled states, over all its element's atoms, and its marks are the means around their 10% and 90% points. Its count includes its share of the bonds, so a formally empty shell has one too.", "What a shell has below the lowest energy that is counted, as in the 2s bands of N, O and F, is left out, so its count can be short.", "Energies are from the valence-band top, and states are counted down to −12 eV, or −17 for Tl 6s. A shell may have gaps between its marks, so its centre is a mean and needn't be a level. Weight in a distant band can pull a mark far out, and the centre too.", "The shares of the highest filled and the lowest empty state are means over any states that are degenerate with them. Those within 0.3 eV can differ, since a flatter band nearby can outweigh that state.", "The rest of the states lies in shells that aren't named, such as most elements' outer s, or in no orbital, as between the atoms.", "These states are calculated without spin–orbit coupling, which would split Tl 6p.", "The remaining notes are on the crystal's structure and ground state.", "The gap in r²SCAN+rVV10 is typically 20 to 30% too narrow, by our tests."], "structure": {"cell": {"a": 3.709, "b": 10.909, "c": 20.762, "beta": 95.99}, "sites": [["Tl", "4e", 0.2455, 0.1208, 0.4272], ["C", "4e", 0.0215, 0.2302, 0.5965], ["C", "4e", 0.12, 0.1446, 0.1175], ["C", "4e", 0.1393, 0.106, 0.182], ["C", "4e", 0.1824, 0.1265, 0.6293], ["C", "4e", 0.2045, 0.059, 0.0713], ["C", "4e", 0.243, 0.5121, 0.7003], ["C", "4e", 0.3032, 0.5599, 0.5886], ["C", "4e", 0.3262, 0.595, 0.6533], ["O", "4e", 0.2483, 0.5994, 0.9776], ["N", "4e", 0.1902, 0.7131, 0.9574], ["N", "4e", 0.3123, 0.0355, 0.6494], ["H", "4e", 0.1966, 0.0887, 0.0214], ["H", "4e", 0.2586, 0.5379, 0.7508], ["H", "4e", 0.3647, 0.6243, 0.5515], ["H", "4e", 0.4128, 0.6868, 0.6679], ["Cl", "4e", 0.0223, 0.2064, 0.2414]], "relaxed_in": "r²SCAN+rVV10", "starting_structure": "a measured one from the Crystallography Open Database"}, "values": {"filled_shells": {"Tl 6s": {"electrons_per_atom": 1.9, "centre_eV": -3.29, "lower_mark_eV": -6.3, "upper_mark_eV": -1.3}, "Tl 6p": {"electrons_per_atom": 0.6, "centre_eV": -3.24, "lower_mark_eV": -7.1, "upper_mark_eV": -0.1}, "C 2p": {"electrons_per_atom": 2.6, "centre_eV": -4.81, "lower_mark_eV": -9.4, "upper_mark_eV": -1.0}, "O 2p": {"electrons_per_atom": 4.4, "centre_eV": -3.5, "lower_mark_eV": -7.7, "upper_mark_eV": -0.2}, "N 2p": {"electrons_per_atom": 3.2, "centre_eV": -4.16, "lower_mark_eV": -6.8, "upper_mark_eV": -1.0}, "H 1s": {"electrons_per_atom": 0.7, "centre_eV": -5.8, "lower_mark_eV": -9.7, "upper_mark_eV": -3.4}, "Cl 3p": {"electrons_per_atom": 5.0, "centre_eV": -3.37, "lower_mark_eV": -6.6, "upper_mark_eV": -1.5}}, "shares_within_0.3_eV_of_the_valence_band_top_percent": {"O 2p": 41, "C 2p": 21, "N 2p": 19, "Tl 6p": 6, "Tl 6s": 5, "Cl 3p": 1, "the rest": 7}, "shares_within_0.3_eV_of_the_conduction_band_bottom_percent": {"N 2p": 46, "C 2p": 34, "O 2p": 11, "Tl 6p": 5, "Cl 3p": 1, "the rest": 4}, "shares_of_the_highest_filled_state_percent": {"O 2p": 43, "N 2p": 21, "Tl 6s": 13, "Tl 6p": 8, "C 2p": 6, "Cl 3p": 1, "the rest": 9}, "shares_of_the_lowest_empty_state_percent": {"N 2p": 46, "C 2p": 29, "O 2p": 15, "Tl 6p": 6, "Cl 3p": 1, "the rest": 4}}, "ground_state": {"method": "r²SCAN+rVV10", "program": "our DFT code", "energy_above_hull_meV_per_atom": 450, "magnetic_order": "none"}, "notes_on_the_results": {"notes": ["The remaining notes are on the crystal's structure and ground state.", "Its volume ends 5% smaller than in the measured structure from which it began. The calculation leaves out thermal and zero-point expansion."]}, "run_times": {"this_property": ["Our DFT code, r²SCAN+rVV10 single point with density of states (68 atoms, 63 k-points, 225-point k-mesh for the density of states): 2.4 min on 16 vCPUs (AMD EPYC)."]}}